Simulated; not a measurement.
{"formula": "Cs3Sb2I9", "space_group": "P-3m1", "property": "an insulator's quasiparticle gap, as photoemission measures it", "method": {"name": "G₀W₀, starting from the crystal as relaxed in r²SCAN+rVV10", "program": "dft", "settings": {"start": "PBE"}, "as_run": ["G₀W₀ from PBE, by the DFT code, on the structure that r²SCAN+rVV10 relaxed in the DFT code, with the screening's full dependence on frequency and without spin–orbit coupling or phonons."], "by_quantity": ["band gap, least direct gap: G₀W₀ from PBE"], "in_general": "One step of many-body perturbation theory corrects a starting functional's band edges for screened exchange and correlation. Excitons, phonons and spin–orbit coupling, which usually lower absorption edges, are left out. Started from r²SCAN it averaged 0.1 eV above 24 simple solids' measured gaps, and started from HSE06 0.3, scattering by 0.2. From r²SCAN, shallow filled d levels left gaps too narrow, by 1.4 eV in CuCl and 0.5 in ZnO, probably partly because our basis is incomplete. The DFT code calculates the quasiparticle levels. Our own scripts extrapolate them in plane waves and k-points, interpolate the corrections onto the crystal's denser bands, and for heavy atoms may estimate spin–orbit coupling from its effect in r²SCAN.", "caveats": ["One step of GW depends on its start. From PBE it usually leaves gaps too narrow, most with shallow filled d levels, or where it more than doubles PBE's gap."]}, "notes": ["G₀W₀ from PBE, by the DFT code, on the structure that r²SCAN+rVV10 relaxed in the DFT code, with the screening's full dependence on frequency and without spin–orbit coupling or phonons."], "caution": "Some of these results are doubtful; see the notes after them.", "structure": {"cell": {"a": 8.39, "c": 10.364}, "sites": [["Cs", "1a", 0, 0, 0], ["Cs", "2d", "1/3", "2/3", 0.3294], ["Sb", "2d", "1/3", "2/3", 0.8105], ["I", "3e", 0.5, 0, 0], ["I", "6i", 0.1656, 0.8344, 0.6614]], "relaxed_in": "r²SCAN+rVV10", "starting_structure": "a measured one from the Crystallography Open Database"}, "values": {"band_gap_by_G₀W₀_from_PBE_in_eV": 2.26, "least_direct_gap_by_G₀W₀_from_PBE_in_eV": 2.3, "excess_of_the_least_direct_gap_over_the_band_gap_by_G₀W₀_from_PBE_in_eV": 0.03}, "notes_on_the_results": {"notes": ["Band gap by G₀W₀: 2.26 eV, indirect, from a point near k = (0.13, 0.07, 0) to Γ. At their nearest, the two edges' k-points lie 0.15 Å⁻¹ apart. The least direct gap is 2.30 eV, at Γ. Here k is in the reciprocal axes of the conventional cell.", "In PBE, G₀W₀'s two edge states lie 1.38 eV apart. With bare exact exchange in place of PBE's exchange and correlation they would lie 6.0 eV apart, so screening takes back 3.7 eV. The quasiparticles' weights Z are 0.75 at the top and 0.77 at the bottom.", "Convergence: 9 k-points, with the screening and the empty bands cut off at 100 eV, give an unconverged 2.16 eV. Extrapolating the mesh, from 4 and 9 points, changes that by +0.02 eV. Extrapolating the basis, by runs with harder PAW files and cutoffs of up to 260 eV on a coarser mesh, and by a remainder that is fitted to higher cutoffs in small cells, changes it by +0.09 eV. An edge lies between the mesh's points, where the correction is interpolated. The numerical error is about ±0.06 eV, mostly from the basis.", "Spin–orbit coupling narrows r²SCAN's gap by 0.13 eV."], "on_the_method": {"caveats": ["An edge lies between the mesh's points, where the correction is interpolated. The numerical error is about ±0.06 eV, mostly from the basis."], "uncertainty_of_the_calculation": {"band gap": "0.06 eV"}}}, "run_times": {"this_calculation": ["G₀W₀@PBE quasiparticle energies with their ground state, 3 runs (14 atoms): from 89 s (1 k-point, 1,540 bands, 100 eV screening cutoff) to 4.4 min (4 k-points, 1,540 bands, 100 eV screening cutoff) on 4 vCPUs (AMD EPYC), summing to 9.7 min.", "G₀W₀@PBE quasiparticle energies with their ground state, 2 runs (14 atoms): 3.3 min (9 k-points, 1,540 bands, 100 eV screening cutoff) and 10 min (1 k-point, 3,152 bands, 165 eV screening cutoff) on 16 vCPUs (AMD EPYC).", "G₀W₀@PBE quasiparticle energies with their ground state (14 atoms, 1 k-point, 6,126 bands, 260 eV screening cutoff): 6.0 min on 60 vCPUs (AMD EPYC).", "r²SCAN+rVV10 single point with band energies (14 atoms, 18 k-points, bands at 2 k-points): 11 s on 4 vCPUs (AMD EPYC).", "r²SCAN single point, 2 runs (14 atoms): 10 s (18 k-points) and 1.7 min (100 k-points) on 4 vCPUs.", "r²SCAN single point with band energies (14 atoms, 18 k-points, bands at 35 k-points): 10 s on 16 vCPUs (AMD EPYC).", "r²SCAN single point with band energies, 3 runs (14 atoms, 18 k-points): from 44 s (bands at 3 k-points) to 1.8 min (bands at 23 k-points) on 4 vCPUs (Intel Xeon), summing to 4.1 min.", "r²SCAN+SOC single point with band energies (14 atoms, 18 k-points, with a search for the band edges over many further k-points): 42 s on 16 vCPUs (Intel Xeon).", "Together these used 11 vCPU-hours."]}}